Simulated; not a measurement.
{"formula": "C4H14Cl4CuN2", "space_group": "P2_1/c", "property": "refractive index and optical absorption", "method": {"name": "r²SCAN+rVV10 by independent particles, moved to HSE06's gap, without excitons, local fields, phonons or spin–orbit coupling", "program": "dft", "known_error": "We have no test on magnets, and in our tests on 54 other crystals with direct gaps over 1.2 eV, it missed the refractive index measured below the gap by 3% on average."}, "notes": ["In a magnet one shift for all transitions is crude, and those within an ion's own shell, which colour many such crystals, are missing.", "The onsets share the error of HSE06's gap. In our tests on 44 magnetic insulators of 3d metals, HSE06 missed the measured gap, mostly an edge of absorption, by 0.7 eV on average, and was usually too wide.", "Coordinates of k are in the reciprocal axes of the conventional cell.", "The remaining notes are on the crystal's structure and ground state.", "r²SCAN binds monovalent Cu in halides too weakly against divalent Cu and the metal, by 0.3 to 0.5 eV for each Cu atom in our tests against measurement. So it makes the real CuCl, CuBr and CuI unstable, and halides with less Cu too stable.", "Without a U, the gap in r²SCAN+rVV10 of a compound with moments on an open d shell can be several times too narrow.", "r²SCAN+rVV10 can choose the wrong magnetic order, or give one to a crystal that really has none."], "caution": "The crystal's structure or ground state is in some doubt; see the notes after the results.", "structure": {"cell": {"a": 9.113, "b": 7.496, "c": 7.492, "beta": 103.67}, "sites": [["N", "4e", 0.2227, 0.0401, 0.566], ["H", "4e", 0.1528, 0.0488, 0.6553], ["H", "4e", 0.1631, 0.5213, 0.9476], ["H", "4e", 0.2451, 0.1707, 0.5364], ["H", "4e", 0.3195, 0.6939, 0.1838], ["H", "4e", 0.4003, 0.6463, 0.892], ["H", "4e", 0.4171, 0.002, 0.7768], ["H", "4e", 0.4495, 0.1832, 0.4159], ["Cu", "2a", 0, 0, 0], ["C", "4e", 0.3608, 0.5651, 0.15], ["C", "4e", 0.4637, 0.5868, 0.0202], ["Cl", "4e", 0.0329, 0.7096, 0.7323], ["Cl", "4e", 0.255, 0.0388, 0.0562]], "relaxed_in": "r²SCAN+rVV10", "starting_structure": "a measured one from the Crystallography Open Database"}, "values": {"refractive_index_at_long_wavelengths": 1.74, "electronic_permittivity": 3.04, "refractive_index_at_589_nm": 1.79, "refractive_index_at_589_nm_by_polarisation": {"at 5° from a": 1.77, "nearly perpendicular to the ab plane": 1.8, "along b": 1.81}, "birefringence_at_long_wavelengths": 0.021, "birefringence_at_589_nm": 0.04, "abbe_number": 15, "onset_of_direct_absorption_at_1_per_μm_eV": 3.33, "onset_above_band_gap_eV": 0.4, "onset_of_direct_absorption_at_10_per_μm_eV": 3.33, "direct_absorption_at_589_nm_per_μm": 0, "efficiency_of_an_ideal_solar_cell_0.5_μm_thick_by_direct_absorption_percent": 1.8}, "ground_state": {"method": "r²SCAN+rVV10", "program": "dft", "energy_above_hull_meV_per_atom": 46, "magnetic_order": "ferromagnetic", "kind_of_order_is_decided_in_this_method": false}, "notes_on_the_results": {"notes": ["Every transition is moved up by 1.57 eV, which makes the least direct gap 3.33 eV, as in HSE06. The band gap in HSE06 is 2.93 eV, and without a phonon or the flip of a spin nothing is absorbed between the two.", "The transition across r²SCAN+rVV10's least direct gap, at a point near k = (0.02, 0.08, 0.34), is weak: its Kane energy 2|p|²/m is 0.41 eV, as a mean over polarisations. No transition at that point up to 3.0 eV higher has a mean Kane energy of 1 eV. But absorption is strong just above that gap, so the transition across the least direct gap doesn't describe the edge.", "Some polarisation reaches 1 per μm at 3.33 eV, and at 3.69 eV all of them do, a spread of 0.36 eV. The first polarisation lies at 5° from c and the last along a, 84° apart.", "Up to 10 eV, the mean ε₂, smoothed by 0.1 eV, has peaks of 2.1 at 3.4 eV, 0.77 at 4.0 eV and 1.4 at 5.5 eV.", "Sunlight (AM1.5G) offers 2.3 mA/cm² above the band gap of 2.93 eV, of which a film 500 nm thick on a mirror, with no reflection at its front, absorbs 0.8 by direct transitions. With only the radiative loss of a perfect absorber with that gap, a film's efficiency would be 1.8%.", "The remaining notes are on the crystal's structure and ground state.", "The magnetic order is undecided, since the lowest states are too close to rank with confidence."]}, "run_times": {"this_property": ["HSE06 single point with band energies (50 atoms, 18 k-points, bands at 9 k-points, spin-polarised): 76 s on 16 vCPUs (AMD EPYC).", "r²SCAN+rVV10 single point with independent-particle optics (50 atoms, 80 k-points, 209 bands, k·p interpolation between the k-points, spin-polarised): 87 s on 16 vCPUs (AMD EPYC).", "r²SCAN+rVV10 single point with independent-particle optics (50 atoms, 80 k-points, 1 k-point for the optics, 65 empty bands, spin-polarised): 81 s on 16 vCPUs (AMD EPYC).", "Together these used 65 vCPU-minutes."]}}